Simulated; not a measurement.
{"material": "amorphous SiO₂/largely crystalline HfO₂ with an oxide layer of 75% Lu and 25% W", "family": "dipole layers between amorphous silica and largely crystalline hafnia", "design": {"dopant": "W", "codopant": "Lu", "share": 75}, "added_cations_1e14_per_cm2": {"Lu": 5.44, "W": 1.81}, "method": "Learned potentials made this structure. NEP89 quenched the two films, and PET-MAD relaxed them, and then, with every mass set to 25 u, melted the middle of the stack at 5000 K, held it at 3200 K for 4.5 ps, cooled it to 1400 K in 9 ps and then to 100 K, and relaxed it. r²SCAN at 500 eV (PAW, Γ point, dipole correction) then relaxed it for up to 12 steps, towards 0.12 eV/Å. Atoms tagged 0 stayed where the potentials put them, and those tagged 2 moved as one body. The undoped stacks' and crystalline oxides' values were calculated beforehand in the DFT code, with the same PAW files. A threshold shift is the vacuum step of a blank, which is the same stack with a layer of HfO₂, less this stack's.", "check_against_measurements": "This method missed its check: for six elements, differences between mean shifts were 0.32 V off, where 0.25 was allowed and predicting no change gives 0.44. That supports a large change's direction, and not its size. The other quantities are unchecked. No measured shift was compared for Lu. No measured shift was compared for W.", "limits": "There is no silicon channel, gate metal or fixed charge, and the layer was put at the interface by hand. The potentials have no explicit long-range electrostatics. PET-MAD's energies favour large dipoles more than r²SCAN's do, so it probably exaggerates differences between layers. The slab's free faces can set its gap. The melt's height is fixed by an assumed volume for each oxide, which the added thickness mostly repeats.", "note": "This is one small glass. Its step scatters from glass to glass by 0.6 to 1.2 V, depending on the layer, so only the mean of many is a prediction. A state's shares are as the DFT code divides it among the atoms, and another division would give other shares.", "zero_of_the_shifts": "The blank only adds HfO₂ to HfO₂, which should shift nothing, yet its vacuum step lies 0.26 ± 0.05 V from that of the stack with no layer, for an unknown cause. So the zero of these shifts is unsure by about that much, and those from the blank were mostly more negative than the measured ones. This layer's mean shift is negative from the blank and positive from the stack with no layer, so the calculation doesn't show which way it moves a threshold.", "threshold_shift_of_all_cells_V": {"mean": -0.104, "standard_error": 0.07, "cells": 127, "mean_from_the_stack_with_no_layer": 0.164}, "r2SCAN": {"vacuum_step_hafnia_less_silica_eV": -1.83, "slab_gap_eV": 2.206, "highest_filled_state_shares": {"O": 0.89, "Si": 0.04, "Hf": 0.0, "Lu": 0.07, "W": 0.0}, "lowest_empty_state_shares": {"O": 0.39, "Si": 0.02, "Hf": 0.0, "Lu": 0.01, "W": 0.57}, "threshold_shift_V": 0.001, "largest_force_left_eV_per_angstrom": 0.111, "dopants": {"Lu": {"effective_coordination_number": 4.93, "oxygen_bond_angstrom": 2.192, "share_of_its_oxygens_on_Si": 0.55, "share_of_its_oxygens_on_Hf": 0.32}, "W": {"effective_coordination_number": 4.5, "oxygen_bond_angstrom": 1.836, "share_of_its_oxygens_on_Si": 0.3, "share_of_its_oxygens_on_Hf": 0.4}}, "Si_O_Si_bridges": 41, "oxygens_on_one_Si": 14, "O_O_bonds": 0}, "structure_from_the_learned_potentials": {"cell_angstrom": [10.5, 10.5, 29.0], "elements": "O O Si O O Si O O O O Si Si O Si O O Si Si Si O Si O O O Si Si O O O O Si Si O O O O Si O O O O O Si O Si Si O Si O O O O Si O O O O O O O O Si O Si Si Si O O Si O O O O O Hf O O O O O O Hf Hf Hf Hf O Hf Hf O O O O O O O Hf O Hf O O O O O O Hf O Hf Hf O O Hf O Hf O O O O O Hf Hf Hf O O Hf O O O Hf O O O Hf Hf O O Hf O O O O Hf Hf O O Lu Lu W W O O Lu O O O O O Lu Lu O O O O O O O Lu O", "tags": "10011100110111100111001010010100011010000001010000110001011001111111010121122121211112211111222221211221122211222122111111112222111221221211222211111111111111111111111", "positions_angstrom": [[7.75, 6.322, 12.862], [4.109, 6.675, 7.145], [1.584, 4.051, 7.668], [8.98, 9.806, 12.036], [5.851, 6.303, 11.066], [8.066, 2.748, 12.814], [2.352, 7.379, 5.392], [8.678, 5.124, 7.285], [8.902, 1.578, 13.58], [9.225, 3.49, 11.917], [1.629, 8.667, 6.112], [6.184, 6.657, 12.632], [10.297, 9.27, 9.647], [1.373, 9.074, 9.239], [9.516, 1.193, 10.262], [1.655, 8.47, 7.739], [7.398, 9.168, 8.201], [1.183, 6.144, 12.925], [9.174, 10.108, 10.388], [3.624, 5.754, 10.106], [3.836, 0.393, 5.97], [2.869, 3.189, 7.2], [1.093, 5.626, 11.37], [0.127, 3.354, 7.504], [2.257, 4.889, 10.569], [7.943, 5.652, 5.921], [7.91, 9.407, 5.101], [10.21, 6.852, 13.251], [6.96, 10.434, 7.281], [1.978, 8.118, 10.335], [5.672, 6.67, 7.565], [6.789, 10.482, 5.66], [5.194, 10.15, 5.42], [4.387, 9.602, 9.788], [1.71, 1.049, 13.334], [5.534, 3.272, 6.326], [8.784, 6.891, 13.985], [0.074, 8.82, 5.624], [6.182, 8.06, 8.261], [6.534, 6.389, 6.234], [7.602, 4.289, 5.049], [2.514, 9.981, 5.718], [3.943, 3.288, 5.971], [3.878, 1.699, 9.964], [9.007, 8.393, 5.827], [3.238, 0.705, 13.188], [3.984, 0.674, 7.576], [2.973, 6.073, 6.139], [8.116, 2.613, 6.952], [3.692, 1.853, 5.216], [2.852, 3.678, 11.476], [1.635, 4.27, 9.249], [9.042, 3.619, 7.8], [3.614, 4.779, 5.317], [7.008, 1.477, 5.016], [5.295, 3.741, 10.649], [8.846, 6.849, 5.274], [1.999, 0.08, 9.205], [7.38, 2.086, 11.451], [8.65, 8.45, 7.426], [5.913, 5.393, 8.533], [3.615, 0.324, 9.126], [8.178, 8.406, 14.4], [8.739, 2.567, 10.619], [4.108, 2.717, 11.152], [5.204, 5.234, 10.029], [5.994, 9.249, 16.338], [8.648, 3.512, 9.349], [7.038, 2.917, 5.786], [7.778, 9.679, 9.686], [1.665, 5.462, 6.89], [4.294, 1.878, 12.58], [0.597, 6.042, 23.978], [6.475, 0.405, 18.894], [2.859, 0.636, 19.86], [8.238, 7.783, 21.969], [5.517, 0.788, 22.164], [0.95, 7.723, 18.42], [8.282, 2.531, 23.923], [1.798, 5.989, 20.087], [0.592, 2.542, 23.983], [5.365, 6.253, 18.513], [2.659, 7.823, 19.916], [0.036, 2.505, 18.072], [3.092, 4.368, 19.866], [0.59, 9.545, 23.984], [6.99, 4.282, 23.55], [5.21, 9.501, 18.254], [1.902, 6.004, 16.925], [4.051, 0.803, 18.162], [1.432, 4.984, 14.008], [3.916, 2.474, 20.25], [8.238, 4.28, 21.965], [8.282, 9.528, 23.929], [5.517, 4.288, 22.16], [1.74, 7.793, 23.555], [0.267, 0.79, 22.167], [5.45, 2.375, 18.451], [2.987, 7.799, 21.968], [4.182, 9.503, 20.22], [4.467, 3.881, 15.132], [8.237, 0.78, 21.971], [5.517, 7.791, 22.162], [9.265, 0.871, 18.143], [0.428, 5.691, 18.65], [0.265, 7.792, 22.168], [4.402, 2.538, 22.45], [6.988, 7.783, 23.554], [1.604, 9.693, 16.989], [6.514, 7.995, 18.55], [1.738, 0.792, 23.558], [8.287, 6.027, 23.924], [9.653, 2.537, 22.452], [9.47, 2.525, 20.271], [5.841, 2.536, 23.978], [3.033, 9.544, 23.928], [1.599, 9.49, 20.072], [5.926, 6.396, 16.594], [8.325, 4.308, 19.864], [7.519, 7.884, 16.674], [0.001, 9.678, 18.613], [9.086, 8.608, 17.526], [7.022, 3.328, 13.856], [8.166, 0.915, 19.853], [2.988, 4.291, 21.964], [3.038, 6.043, 23.919], [3.035, 2.546, 23.926], [9.655, 6.037, 22.452], [1.462, 3.874, 18.811], [4.25, 6.125, 20.292], [9.468, 4.293, 18.111], [9.651, 9.54, 22.455], [6.986, 0.783, 23.555], [3.39, 7.852, 15.489], [5.844, 6.036, 23.974], [4.405, 6.039, 22.446], [6.945, 2.712, 19.736], [0.267, 4.287, 22.166], [5.36, 5.898, 13.796], [6.953, 5.384, 19.082], [1.742, 4.29, 23.553], [4.4, 9.54, 22.453], [5.84, 9.536, 23.981], [2.988, 0.797, 21.971], [3.256, 5.574, 14.73], [3.816, 8.169, 11.207], [8.523, 10.269, 13.774], [1.88, 7.844, 16.54], [8.345, 6.214, 15.426], [3.812, 0.574, 14.779], [5.396, 2.072, 14.811], [9.366, 9.781, 20.259], [6.79, 0.162, 14.146], [9.646, 5.84, 20.224], [0.603, 2.342, 16.271], [6.238, 2.67, 16.685], [1.21, 0.68, 15.341], [6.453, 4.799, 15.364], [5.722, 8.192, 12.708], [0.622, 7.84, 15.398], [9.776, 10.276, 15.018], [4.478, 4.282, 18.386], [1.21, 1.104, 18.91], [3.775, 7.871, 18.205], [3.636, 9.75, 12.662], [4.873, 9.085, 14.424], [2.621, 6.958, 12.974]]}, "structure_after_r2SCAN": {"cell_angstrom": [10.5, 10.5, 29.0], "elements": "O O Si O O Si O O O O Si Si O Si O O Si Si Si O Si O O O Si Si O O O O Si Si O O O O Si O O O O O Si O Si Si O Si O O O O Si O O O O O O O O Si O Si Si Si O O Si O O O O O Hf O O O O O O Hf Hf Hf Hf O Hf Hf O O O O O O O Hf O Hf O O O O O O Hf O Hf Hf O O Hf O Hf O O O O O Hf Hf Hf O O Hf O O O Hf O O O Hf Hf O O Hf O O O O Hf Hf O O Lu Lu W W O O Lu O O O O O Lu Lu O O O O O O O Lu O", "tags": "10011100110111100111001010010100011010000001010000110001011001111111010121122121211112211111222221211221122211222122111111112222111221221211222211111111111111111111111", "positions_angstrom": [[8.265, 6.454, 12.743], [4.109, 6.675, 7.145], [1.584, 4.051, 7.668], [9.258, 9.888, 11.965], [6.187, 6.217, 11.082], [8.53, 2.799, 12.793], [2.352, 7.379, 5.392], [8.678, 5.124, 7.285], [9.445, 1.684, 13.566], [9.602, 3.472, 11.754], [1.629, 8.667, 6.112], [6.668, 6.722, 12.566], [10.442, 9.189, 9.658], [1.521, 9.036, 9.264], [9.651, 1.172, 10.064], [1.655, 8.47, 7.739], [7.398, 9.168, 8.201], [1.633, 6.227, 12.964], [9.32, 10.093, 10.295], [3.842, 5.735, 10.196], [3.836, 0.393, 5.97], [2.869, 3.189, 7.2], [1.402, 5.619, 11.467], [0.127, 3.354, 7.504], [2.464, 4.85, 10.572], [7.943, 5.652, 5.921], [7.91, 9.407, 5.101], [10.733, 7.06, 13.272], [6.96, 10.434, 7.281], [2.222, 8.115, 10.337], [5.672, 6.67, 7.565], [6.789, 10.482, 5.66], [5.194, 10.15, 5.42], [4.567, 9.621, 9.759], [2.219, 1.042, 13.285], [5.534, 3.272, 6.326], [9.269, 7.015, 13.898], [0.074, 8.82, 5.624], [6.182, 8.06, 8.261], [6.534, 6.389, 6.234], [7.602, 4.289, 5.049], [2.514, 9.981, 5.718], [3.943, 3.288, 5.971], [4.076, 1.681, 9.949], [9.007, 8.393, 5.827], [3.756, 0.722, 13.179], [3.984, 0.674, 7.576], [2.973, 6.073, 6.139], [8.116, 2.613, 6.952], [3.692, 1.853, 5.216], [3.071, 3.606, 11.425], [1.745, 4.323, 9.251], [9.042, 3.619, 7.8], [3.614, 4.779, 5.317], [7.008, 1.477, 5.016], [5.548, 3.713, 10.629], [8.846, 6.849, 5.274], [2.128, 0.051, 9.277], [7.704, 2.064, 11.552], [8.65, 8.45, 7.426], [5.913, 5.393, 8.533], [3.734, 0.315, 9.135], [8.63, 8.516, 14.363], [8.938, 2.536, 10.549], [4.367, 2.699, 11.114], [5.407, 5.218, 10.072], [6.746, 9.394, 16.322], [8.636, 3.51, 9.341], [7.038, 2.917, 5.786], [7.888, 9.668, 9.666], [1.665, 5.462, 6.89], [4.72, 1.929, 12.537], [1.519, 6.226, 23.967], [7.32, 0.601, 18.9], [3.728, 0.805, 19.855], [9.159, 7.967, 21.958], [6.439, 0.972, 22.153], [1.8, 7.872, 18.416], [9.204, 2.716, 23.912], [2.704, 6.152, 20.06], [1.514, 2.726, 23.972], [6.273, 6.47, 18.59], [3.528, 8.002, 19.917], [0.928, 2.657, 18.074], [3.994, 4.54, 19.852], [1.512, 9.729, 23.973], [7.912, 4.467, 23.54], [6.056, 9.692, 18.224], [2.733, 6.155, 16.899], [4.888, 0.978, 18.145], [1.9, 5.121, 14.098], [4.826, 2.645, 20.234], [9.16, 4.465, 21.954], [9.204, 9.712, 23.918], [6.439, 4.472, 22.15], [2.661, 7.977, 23.544], [1.189, 0.974, 22.156], [6.296, 2.534, 18.437], [3.909, 7.983, 21.957], [5.055, 9.683, 20.217], [5.015, 4.023, 15.143], [9.159, 0.964, 21.96], [6.439, 7.975, 22.152], [10.123, 1.025, 18.132], [1.324, 5.838, 18.643], [1.187, 7.977, 22.157], [5.324, 2.723, 22.439], [7.91, 7.968, 23.542], [2.369, 9.848, 16.977], [7.368, 8.219, 18.549], [2.659, 0.977, 23.547], [9.209, 6.211, 23.913], [10.575, 2.721, 22.441], [10.366, 2.692, 20.266], [6.763, 2.72, 23.967], [3.955, 9.728, 23.917], [2.465, 9.656, 20.052], [6.752, 6.539, 16.669], [9.232, 4.496, 19.854], [8.294, 8.042, 16.624], [0.821, 9.812, 18.608], [9.903, 8.74, 17.476], [7.557, 3.456, 13.851], [9.038, 1.104, 19.839], [3.91, 4.475, 21.954], [3.96, 6.227, 23.908], [3.957, 2.73, 23.915], [10.577, 6.221, 22.44], [2.367, 4.026, 18.8], [5.127, 6.316, 20.309], [10.354, 4.461, 18.109], [10.573, 9.724, 22.444], [7.908, 0.967, 23.544], [4.181, 7.977, 15.449], [6.766, 6.221, 23.964], [5.327, 6.224, 22.435], [7.868, 2.917, 19.618], [1.189, 4.472, 22.156], [5.938, 6.043, 13.842], [7.856, 5.664, 19.237], [2.664, 4.474, 23.542], [5.322, 9.724, 22.442], [6.762, 9.72, 23.97], [3.91, 0.981, 21.96], [3.786, 5.688, 14.726], [4.089, 8.176, 11.215], [9.013, 10.388, 13.718], [2.711, 8.012, 16.544], [8.962, 6.313, 15.339], [4.363, 0.648, 14.756], [5.891, 2.213, 14.781], [10.23, 9.952, 20.257], [7.293, 0.32, 14.135], [10.576, 6.001, 20.235], [1.437, 2.411, 16.27], [6.91, 2.817, 16.601], [1.778, 0.691, 15.29], [7.04, 4.915, 15.394], [6.231, 8.261, 12.565], [1.482, 7.973, 15.368], [10.338, 10.311, 14.891], [5.401, 4.481, 18.41], [2.07, 1.267, 18.934], [4.612, 8.066, 18.194], [4.173, 9.769, 12.685], [5.601, 9.212, 14.346], [3.079, 7.014, 12.936]]}, "run_times": ["melt and quench of 2 cells with the learned potential PET-MAD, 64 runs (167 atoms): 3,317 to 6,830 s each on 4 vCPUs (AMD EPYC).", "r²SCAN relaxation, 128 runs (167 atoms): 148 to 882 s each on 16 vCPUs (AMD EPYC, Intel Xeon).", "HSE06 single point, 4 runs (167 atoms): 535 to 853 s each on 16 vCPUs (AMD EPYC, Intel Xeon)."]}